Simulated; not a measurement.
{"formula": "HfP2O7", "space_group": "Pa-3", "property": "band gap", "method": {"name": "HSE06, without phonons or spin–orbit coupling, but for the values that name the coupling", "program": "dft"}, "notes": ["HSE06's band edges were sought on its k-mesh, at points where the ground state's bands lie at or near their edges, and where its own levels pointed to a narrower gap. So a place that symmetry doesn't fix is usually taken from those bands, and is only rough.", "The change that spin–orbit coupling makes to the gap is from HSE06 made self-consistent with it.", "Coordinates of k are in the reciprocal axes of the conventional cell."], "caution": "The crystal's structure or ground state is in some doubt; see the notes after the results.", "structure": {"cell": {"a": 8.427}, "sites": [["Hf", "4a", 0, 0, 0], ["P", "8c", 0.3922, 0.3922, 0.3922], ["O", "4b", 0.5, 0.5, 0.5], ["O", "24d", 0.0572, 0.7228, 0.4205]], "relaxed_in": "r²SCAN", "starting_structure": "a calculated one from the Materials Cloud three-dimensional crystals database, as copied in the data set Massive Atomic Diversity"}, "values": {"band_gap_eV": 7.25, "gap_type": "indirect", "valence_top_at": "near k = (0.33, 0, 0.2)", "conduction_bottom_at": "Γ", "least_direct_gap_eV": 7.32, "least_direct_gap_at": "Γ", "band_gap_with_spin_orbit_eV": 7.2, "least_direct_gap_with_spin_orbit_eV": 7.27}, "ground_state": {"method": "r²SCAN", "program": "dft", "energy_above_hull_meV_per_atom": 18, "band_gap_eV": 6.02, "band_gap_with_spin_orbit_eV": 5.96, "magnetic_order": "none"}, "notes_on_the_results": {"notes": ["At their nearest, the two edges' k-points lie 0.29 Å⁻¹ apart.", "The remaining notes are on the crystal's structure and ground state.", "The crystal lies 18 meV per atom above another structure of this formula, one from the Materials Project in space group P2_1/c."], "on_the_method": {"known_error": "In our tests on 19 crystals other than halides to which it gave over 6 eV, HSE06 missed the measured gap, mostly an edge of absorption, by 0.65 eV on average, and was usually too narrow."}}, "run_times": {"this_property": ["HSE06 single point with band energies (40 atoms, 3×3×3 k-mesh, bands at 4 k-points): 40 s on 32 vCPUs (AMD EPYC).", "HSE06 single point with band energies (40 atoms, 2×2×2 k-mesh, bands at 1 k-point): 31 s on 16 vCPUs (AMD EPYC).", "HSE06+SOC single point with band energies (40 atoms, 2×2×2 k-mesh, bands at 1 k-point): 6.8 min on 8 vCPUs (AMD EPYC).", "Together these used 84 vCPU-minutes."]}}